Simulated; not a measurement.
{"formula": "PrLuSe3", "space_group": "Cmcm", "property": "band gap under pressure", "method": {"name": "r²SCAN+rVV10, from cells of slightly less and more volume with the shape and atoms relaxed, at 0 K", "program": "our DFT code", "known_error": "In our tests of r²SCAN on nine mostly stiff crystals without moments, the gap's dE/d ln V was on average 1.0 eV from the measured one and its dE/dP 7 meV per GPa, though a soft crystal's error per GPa can be many times that; none of those tests used our PAW files with 4f in the core."}, "notes": ["With 4f held in the core, the band edges are those of the other electrons, and the real crystal may have a 4f level between them.", "The remaining notes are on the crystal's structure and ground state.", "Pr is calculated as trivalent, with its 4f electrons held in the core, so their moment and levels are left out. Its PAW file is pslibrary's, regenerated with an added f projector that was set by agreement with VASP."], "caution": "The crystal's structure or ground state is in some doubt; see the notes after the results.", "structure": {"cell": {"a": 4.02, "b": 13.026, "c": 9.926}, "sites": [["Pr", "4c", 0, 0.2522, 0.25], ["Lu", "4a", 0, 0, 0], ["Se", "4c", 0, 0.9163, 0.25], ["Se", "8f", 0, 0.3573, 0.5613]], "relaxed_in": "r²SCAN+rVV10", "starting_structure": "a measured one from the Crystallography Open Database"}, "values": {"gap_slope_with_pressure_meV_per_GPa": -40.6, "gap_slope_with_log_volume_eV": 2.93, "least_direct_gap_slope_with_log_volume_eV": 2.01, "hydrostatic_bulk_modulus_GPa": 72.0}, "ground_state": {"method": "r²SCAN+rVV10", "program": "our DFT code", "energy_above_hull_meV_per_atom": 0, "band_gap_eV": 0.69, "magnetic_order_without_4f_moments": "none"}, "notes_on_the_results": {"notes": ["With 2% less and more volume (steps of 0.02 in ln V), and the shape and atoms relaxed, the pressure changes by +1.50 and −1.38 GPa, which is a bulk modulus of 72.0 GPa. Each 1% of volume changes a by 0.30%, b by 0.42% and c by 0.28%.", "The r²SCAN+rVV10 gap changes by −60 meV when squeezed and by +57 meV when stretched, so dE/d ln V is 2.93 eV and dE/dP is −40.6 meV per GPa.", "The least direct gap changes by −42 meV when squeezed and by +39 meV when stretched, so its dE/d ln V is 2.01 eV and its dE/dP is −27.9 meV per GPa.", "The remaining notes are on the crystal's structure and ground state.", "Learned potentials relaxed some other structures of this formula and put them higher, and DFT didn't calculate them, so one may still be lower.", "At its size, the gap in r²SCAN+rVV10 is typically 20 to 40% too narrow, by our tests, and can be under half the real one."]}, "run_times": {"this_property": ["Our DFT code, r²SCAN+rVV10 relaxation in a fixed cell, 6 runs (10 atoms, 162 k-points): from 12 s (1 step) to 27 s (3 steps) on 16 vCPUs (AMD EPYC), summing to 1.9 min.", "Our DFT code, r²SCAN+rVV10 single point with band energies, 3 runs (10 atoms, 96 k-points, bands at 33 k-points): 17 to 22 s each on 4 vCPUs (AMD EPYC), summing to 60 s.", "Together these used 34 vCPU-minutes."]}}